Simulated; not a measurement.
{"formula": "Ba(SCN)Cl", "space_group": "P2_1/m", "property": "lattice thermal conductivity", "of": {"temperature_K": 600}, "method": {"name": "the phonons' Boltzmann equation with three-phonon, four-phonon and isotope scattering, and wave-like tunnelling between branches, on forces from r²SCAN", "program": "The DFT code, phono3py 4.13 and FourPhonon 1.3, with our own scripts for the force constants", "known_error": "In our tests near 300 K, some in PBEsol, crystals that were too anharmonic for this method or had imaginary modes came out at 0.3 to 4 times the measured value."}, "notes": ["Wavevectors q are in the reciprocal axes of the conventional cell.", "The remaining notes are on the crystal's structure and ground state.", "The gap in r²SCAN is typically 20 to 30% too narrow, by our tests."], "caution": "Some of these results are doubtful; see the notes after them.", "structure": {"cell": {"a": 5.885, "b": 4.647, "c": 8.723, "beta": 99.24}, "sites": [["Ba", "2e", 0.2101, 0.25, 0.3007], ["C", "2e", 0.3965, 0.25, 0.8461], ["N", "2e", 0.5806, 0.25, 0.8102], ["S", "2e", 0.1413, 0.25, 0.8959], ["Cl", "2e", 0.7472, 0.25, 0.4494]], "relaxed_in": "r²SCAN", "starting_structure": "a measured one from the Crystallography Open Database"}, "values": {"conductivity_W_per_m_K": null}, "ground_state": {"method": "r²SCAN", "program": "dft", "energy_above_hull_meV_per_atom": 80, "magnetic_order": "none"}, "notes_on_the_results": {"notes": ["The conductivity isn't settled, since the calculation gives its phonons a mean width of 18.0% of their frequencies, counting none as over 100%, which is too wide for the method, whose limit is 8%. That width may be the method's error, since the crystal has stiff bonds, with phonons up to 2141 cm⁻¹, and where such bonds swing, as in a molecular ion, this method can overstate four-phonon scattering. Without four-phonon scattering, whose calculated rates are unsure once they are so high, the mean width would be 3.5%. The fitted force constants give no imaginary phonon.", "The solution itself came to 0.78 W/(m K), as a mean over directions. That and the figures below may be far off, and count as no values. In our tests, crystals that were too anharmonic mostly came out at 0.4 to 0.9 times their measured conductivities, but CuI at 4 times. The force constants were fitted to the forces in 142 randomly displaced supercells, with Born charges found by perturbation theory with r²SCAN.", "By direction, the solution came to 1.21 W/(m K) along a, 0.68 along b and 0.54 along c, and its principal values are 0.42, 0.68 and 1.25. The lowest lies 13° from the normal to a and b.", "The heat capacity is 1.60 MJ/(m³ K). In displacements as large as classical thermal motion's, the cubic forces are 26% of the harmonic ones. The strongest bonds set that figure, which says little of a loosely held atom. Over all the modes, most of which carry little heat, the phonons' widths are on average 18.0% of their frequencies, and would be 3.5% without four-phonon scattering. Four-phonon collisions make 32% of the scattering of those that carry the heat.", "Half of the heat is carried by phonons below 36 cm⁻¹, and nine tenths below 85, in a spectrum that reaches 2141 and whose widest gap runs from 800 to 2102. Half is carried by free paths of over 6.6 nm, in modes that hold 0.81% of the heat capacity. Half is carried by phonons that are faster than 2.0 km/s, and half by those that live longer than 2.9 ps. These medians follow whichever modes still carry the heat, so more scattering can raise them. Those figures are of the mean over directions. In the worst one, half of the heat is carried by modes that hold 0.42% of the heat capacity, and the carriers' velocities have a median component that way of 1.2 km/s, and their lifetimes a median of 3.6 ps. In the best, those are 0.53%, 1.5 km/s and 2.8 ps.", "By frequency, in steps of 20 cm⁻¹ from zero, the shares of the heat are 18, 38, 21, 12, 5 and 2%, with 4% above 120. By branch, counted from the lowest at each wavevector, the first 6 carry 23, 25, 29, 6, 7 and 3%, and the other 24 together 7%.", "These are the 8 modes with the largest shares of the heat on this mesh of 1,001 wavevectors, each with its number of equivalent wavevectors, its frequency, speed and lifetime, and their joint share: branch 3 at q = (0, 1/13, 0), ×2, 21 cm⁻¹, 3.7 km/s, 22 ps, 4.5%; branch 3 at q = (1/11, 1/13, 0), ×4, 31 cm⁻¹, 4.0 km/s, 5.7 ps, 2.3%; branch 3 at q = (1/11, 0, 0), ×2, 24 cm⁻¹, 4.7 km/s, 7.5 ps, 2.3%; branch 1 at q = (0, 0, 1/7), ×2, 11 cm⁻¹, 2.4 km/s, 24 ps, 2.0%; branch 1 at q = (0, 1/13, 0), ×2, 11 cm⁻¹, 2.0 km/s, 32 ps, 1.9%; branch 2 at q = (0, 1/13, 1/7), ×4, 16 cm⁻¹, 2.1 km/s, 16 ps, 1.8%; branch 3 at q = (0, 1/13, 1/7), ×4, 29 cm⁻¹, 3.6 km/s, 5.2 ps, 1.8%; branch 3 at q = (1/11, 1/13, −1/7), ×4, 36 cm⁻¹, 3.9 km/s, 4.6 ps, 1.7%. The modes nearest Γ also stand for the longer waves that the mesh misses, so their shares, and those of the lowest frequencies, depend on the mesh. The four-phonon rates are sampled at random, so the lifetime and share of a mode that is scattered mostly that way can be far off.", "It would be the same with one isotope of each element, and the same by relaxation times, which treat every collision as resisting the flow. Tunnelling between modes gives 44% of it, or 0.34 W/(m K), which is left out of the shares of the heat above. Our own correction for the longest sound waves, which phono3py's mesh samples poorly, gives 8% of the conductivity. In grains of 100 nm, whose walls scatter every phonon, it is 0.72 W/(m K), or 92% as much. That includes 0.34 W/(m K) of tunnelling, which was calculated again with the walls' scattering added to the modes' widths. Of the heat in those grains, tunnelling aside, half is carried below 40 cm⁻¹ and nine tenths below 89, and the lowest three branches carry 73%. With tunnelling, the conductivity within such a grain is 1.15 W/(m K) along a, 0.60 along b and 0.49 along c. Tunnelling isn't calculated again for the mean value with one isotope of each element, but is held at 0.34 W/(m K). No value is given without four-phonon scattering, since it came out over three times as high or unphysical, as can happen where a mode has almost no three-phonon decay on the mesh.", "By the fitted force constants, the lowest optical mode at Γ is 61 cm⁻¹, moving the atoms mostly along a, with 81% of its kinetic energy on Ba; and the lowest mode of the waves that double the cell, at q = (0, 0, 1/2), is 35 cm⁻¹, moving the atoms mostly along a, with 70% of its kinetic energy on Ba and 19% on Cl. Under 40 cm⁻¹ the fit can be off by tens of cm⁻¹, and can hide a weak instability. A mode can be low because its atoms are heavy, so these shares needn't show which atom is held most loosely.", "At 600 K its phonons are strongly damped. Heat then also shifts their frequencies, which is left out, and can change the value by a third or more. The widths and the four-phonon share may be too high, and the conductivity too low, since the crystal has stiff bonds, with phonons up to 2141 cm⁻¹, and where such bonds swing, as in a molecular ion, this method can overstate four-phonon scattering.", "A separate calculation of its harmonic spectrum, by frozen waves, found no imaginary mode at its own wavevectors."]}, "run_times": {"this_property": ["Drawing of randomly displaced supercells: 1 s on 4 vCPUs (AMD EPYC).", "r²SCAN single point, 98 runs: from 7 s (30 atoms, 6 k-points) to 27 s (50 atoms, 4 k-points) on 4 vCPUs (AMD EPYC), summing to 25 min.", "r²SCAN single point, 48 runs: from 6 s to 12 s (both of those: 50 atoms, 2×2×2 k-mesh) on 16 vCPUs (AMD EPYC), summing to 7.5 min.", "r²SCAN DFPT permittivity and Born charges with their ground state (10 atoms, 36 k-points, further k-points of its own for the field's response): 11 s on 16 vCPUs (AMD EPYC).", "phono3py and FourPhonon, phonon Boltzmann transport with three-phonon scattering and randomly sampled four-phonon processes, after a fit of force constants to given forces (10 atoms, 1,001 three-phonon q-points): 4.8 min on 16 vCPUs (AMD EPYC).", "Together these used 5.0 vCPU-hours."]}}